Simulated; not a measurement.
{"formula": "Cs2Si2S5", "space_group": "C2/c", "property": "relaxed structure and formation energy", "method": {"name": "r²SCAN+rVV10", "program": "dft"}, "notes": ["A learned potential took the relaxation's first steps, and DFT finished it. No distortion of lower symmetry was looked for, except any that an order of spins or orbitals brings, so the crystal may be unstable against one.", "The hull is built from a list of measured and predicted phases of these elements, in the same method. Most of those were relaxed by a learned potential and then loosely by DFT, which in a few left the potential's cell as it was.", "A label such as Cs1 counts that element's sites, in the structure's order.", "The formation energy is relative to bcc Cs, diamond Si and orthorhombic S₈.", "Our list of phases has no other structure of this formula, so none was compared.", "The gap in r²SCAN+rVV10 is typically 20 to 30% too narrow, by our tests."], "structure": {"cell": {"a": 15.44, "b": 15.606, "c": 9.391, "beta": 107.3}, "sites": [["Cs", "8f", 0.136, 0.0698, 0.1502], ["Cs", "8f", 0.1515, 0.3633, 0.3712], ["Si", "8f", 0.0622, 0.206, 0.623], ["Si", "8f", 0.1043, 0.3672, 0.8952], ["S", "4e", 0, 0.5537, 0.25], ["S", "4e", 0, 0.8768, 0.25], ["S", "8f", 0.043, 0.2836, 0.0217], ["S", "8f", 0.1126, 0.1335, 0.4853], ["S", "8f", 0.166, 0.2854, 0.7648], ["S", "8f", 0.2008, 0.4392, 0.0401]], "relaxed_in": "r²SCAN+rVV10", "before_relaxation": {"source": "a guess, made by putting other elements into another crystal's structure, and relaxing or resizing it with learned potentials", "space_group": "C2/c", "cell": {"a": 15.799, "b": 15.841, "c": 9.442, "beta": 103.21}, "sites": [["Cs", "8f", 0.1307, 0.0783, 0.1316], ["Cs", "8f", 0.1555, 0.3648, 0.3623], ["Si", "8f", 0.0633, 0.2064, 0.6194], ["Si", "8f", 0.0974, 0.3654, 0.8863], ["S", "4e", 0, 0.5563, 0.25], ["S", "4e", 0, 0.8739, 0.25], ["S", "8f", 0.0347, 0.2843, 0.0173], ["S", "8f", 0.1167, 0.1321, 0.4862], ["S", "8f", 0.1602, 0.2847, 0.7544], ["S", "8f", 0.1884, 0.4363, 0.0219]]}}, "values": {"formation_energy_eV_per_atom": -1.208, "energy_above_hull_meV_per_atom": 0, "cohesive_energy_eV_per_atom": 4.16, "band_gap_eV": 3.73, "gap_is_direct": true, "least_direct_gap_eV": 3.73, "density_g_per_cm3": 2.97, "volume_Å3_per_atom": 30.01, "magnetic_order": "none", "dimensions_of_bonding": 3, "is_polar": false, "nearest_neighbours_Å": {"Si–S": 2.03, "Cs–S": 3.42}, "neighbours": {"Cs1": "9 S at 3.42 to 3.94 Å", "Cs2": "9 S at 3.44 to 4.13 Å and 1 Si at 3.93 Å", "Si1 and Si2": "4 S at 2.03 to 2.17 Å [SiS₄ tetrahedron, angles 106 to 112°]", "S1": "2 Si at 2.16 Å (110° apart) and 2 Cs at 3.74 Å", "S2": "2 Si at 2.17 Å (107° apart) and 4 Cs (2 at 3.81 and 2 at 3.94 Å)", "S3": "2 Si at 2.15 and 2.16 Å (111° apart) and 3 Cs (1 at 3.44, 1 at 3.66 and 1 at 3.69 Å)", "S4": "1 Si at 2.04 Å and 5 Cs at 3.42 to 3.84 Å", "S5": "2 Si at 2.15 and 2.17 Å (108° apart) and 3 Cs (1 at 3.69, 1 at 3.83 and 1 at 4.13 Å)", "S6": "1 Si at 2.03 Å and 4 Cs at 3.45 to 3.82 Å"}, "shortest_distances_of_other_pairs_Å": {"Si–Si": 3.48}, "lowest_mixture_of_other_formulas": [{"formula": "Cs2SiS3", "space_group": "C2/m", "share_of_atoms": 0.667, "formation_energy_eV_per_atom": -1.355, "structure_is_from": "the Materials Project"}, {"formula": "SiS2", "space_group": "P2_1/c", "share_of_atoms": 0.333, "formation_energy_eV_per_atom": -0.753, "structure_is_from": "the Materials Project"}], "energy_above_that_mixture_meV_per_atom": -53}, "notes_on_the_results": {"notes": ["Its formula gives only the ratio of its atoms. Judged by their distances, some form Si4S10 groups.", "Through its 4 S, each Si shares corners with 3 Si (Si–S–Si 107 to 111°). That count leaves out Cs.", "The SiS₂ in the mixture lies 7 meV per atom below a measured form, which is in space group Ibam (COD 1010272).", "The relaxed crystal is itself among the listed phases, one built by analogy with a form of Tl₂Si₂S₅.", "No moments survive from a start with parallel spins.", "The band gap is direct, at Γ. The valence bands are as high at a point near k = (0.13, 0, −0.25), to within 0.01 eV. Here k is in the reciprocal axes of the conventional cell."], "on_the_method": {"known_error": "On compounds with a large volume per atom in our tests, it missed measured formation enthalpies by 0.06 eV per atom and volumes by 1.7% on average. Its competing phases and elements may have used any of our builds. Put on one zero, their energies agreed within 0.13 meV per atom in nine of ten, but about one magnetic run in fifty ended in another state."}}, "run_times": {"relaxation_and_ground_state": ["The learned potential PET-MAD, first guess at the structure, which DFT may not use (36 atoms): 14 s on 4 vCPUs (AMD EPYC).", "r²SCAN+rVV10 single point, 2 runs (36 atoms): 24 s (12 k-points, spin-polarised) and 26 s (40 k-points) on 16 vCPUs (Intel Xeon).", "r²SCAN+rVV10 relaxation (36 atoms, 12 k-points, 7 steps): 25 s on 16 vCPUs (Intel Xeon).", "r²SCAN+rVV10 single point with band energies, 2 runs (36 atoms, 12 k-points): 31 s (bands at 15 k-points) and 36 s (bands at 30 k-points) on 16 vCPUs (Intel Xeon).", "Together these used 39 vCPU-minutes."]}}